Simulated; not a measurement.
{"material": "amorphous Ge₄₇Sb₉Se₂₉Te₁₅", "nominal_atomic_percent": {"Ge": 47.0, "Sb": 9.0, "Se": 29.0, "Te": 15.0}, "how_its_cells_were_made": "A learned potential (a NEP) cooled 6 melts of about 100 atoms (starting temperature 1200 K) at 0.7 K/ps, under 0.3 GPa, and another, PET-MAD, annealed them. VASP, in r²SCAN+rVV10 without spin, then relaxed each glass's atoms and volume at 0 K. The melts were cooled under a load, which was chosen to bring six trial glasses near their measured densities. So fast a quench leaves more disorder than a real glass has, and the composition may really crystallise or unmix.", "cell": "Number 2 of 6. One cell's values scatter about the glass's.", "atoms_in_the_cell": {"Ge": 47, "Sb": 10, "Se": 29, "Te": 15}, "structure": {"method": "A learned potential's quench, last relaxed in r²SCAN+rVV10 by our DFT code.", "cubic_cell_side_angstrom": 14.146, "positions_angstrom": {"Ge": [[10.09, 7.43, 12.47], [11.86, 9.47, 3.23], [12.76, 10.76, 6.83], [8.64, 10.33, 5.56], [6.15, 10.73, 8.91], [10.09, 13.79, 11.51], [4.95, 9.34, 3.14], [7.81, 6.47, 3.93], [6.25, 13.35, 11.77], [8.59, 14.0, 4.46], [12.26, 3.63, 3.29], [7.1, 1.16, 0.85], [6.46, 7.45, 13.15], [2.98, 4.58, 12.21], [0.33, 10.67, 1.24], [4.49, 3.01, 13.51], [4.12, 8.02, 7.05], [7.55, 11.36, 12.59], [12.8, 2.16, 11.22], [1.87, 2.08, 5.65], [5.36, 13.34, 1.52], [7.96, 7.81, 11.26], [1.77, 3.05, 3.32], [4.78, 10.93, 1.2], [6.7, 0.78, 8.76], [13.78, 13.75, 13.67], [3.45, 3.67, 1.58], [1.69, 12.62, 0.45], [13.37, 10.25, 12.05], [6.96, 11.72, 6.82], [9.04, 5.64, 1.88], [6.91, 5.57, 0.59], [6.61, 9.73, 0.1], [7.4, 8.94, 3.83], [8.88, 3.35, 5.24], [6.64, 5.84, 7.53], [9.82, 3.45, 2.96], [13.96, 2.55, 1.89], [13.85, 3.9, 13.91], [1.04, 0.47, 8.58], [8.0, 10.15, 10.49], [10.32, 9.98, 9.54], [4.62, 6.22, 9.67], [12.99, 5.95, 3.14], [4.91, 5.61, 2.08], [7.02, 1.8, 4.7], [12.95, 12.61, 10.82]], "Sb": [[11.98, 8.26, 10.76], [10.6, 7.92, 1.05], [1.23, 6.38, 6.6], [2.0, 11.31, 8.02], [3.26, 10.96, 13.14], [1.99, 3.64, 9.2], [4.81, 12.86, 5.61], [10.71, 5.17, 9.89], [13.16, 2.94, 5.75], [10.6, 1.77, 6.55]], "Se": [[7.69, 5.86, 9.85], [0.38, 9.39, 8.23], [6.56, 12.56, 3.68], [8.39, 9.83, 1.76], [4.1, 9.46, 9.19], [3.87, 7.74, 1.71], [1.82, 5.14, 0.29], [6.54, 8.22, 6.91], [7.84, 0.89, 11.2], [4.28, 6.87, 12.18], [6.13, 2.61, 2.63], [12.94, 6.67, 0.87], [5.19, 1.35, 6.17], [8.37, 13.39, 7.74], [11.52, 11.91, 8.77], [11.05, 1.62, 12.72], [5.13, 12.91, 9.64], [10.09, 5.02, 12.41], [9.25, 12.64, 13.58], [6.84, 3.61, 13.34], [5.58, 5.64, 4.36], [13.15, 4.42, 10.72], [0.13, 9.92, 3.44], [8.87, 5.64, 6.02], [1.32, 12.65, 10.24], [13.21, 5.01, 7.23], [2.79, 4.19, 6.69], [13.33, 0.25, 1.88], [12.82, 0.82, 9.24]], "Te": [[2.92, 13.77, 2.51], [1.26, 8.94, 13.47], [0.14, 13.09, 6.42], [0.93, 1.76, 12.5], [4.24, 0.4, 12.95], [11.95, 7.47, 4.98], [10.65, 11.6, 4.45], [4.71, 3.46, 9.87], [3.44, 9.93, 5.18], [9.97, 8.72, 7.29], [12.06, 10.82, 0.19], [9.58, 0.93, 2.08], [9.63, 2.64, 9.04], [1.41, 5.71, 3.68], [1.78, 6.48, 9.61]]}}, "density": {"method": "The volume that VASP's r²SCAN+rVV10 gave after the learned potential's quench.", "known_error": "It was about 4% under the measured density in 32 chalcogenide glasses and films.", "g_per_cm3": 5.18}, "thermal_conductivity": {"method": "Calculated by the harmonic theory of Allen and Feldman, in r²SCAN+rVV10 without spin, by our plane-wave PAW DFT code. That relaxed the cell's atoms again at its volume, to 0.003 eV/Å, and found its force constants by perturbation theory, at 300 eV and Γ. They were interpolated to 4×4×4 wavevectors, with the long-ranged forces of the Born charges. A mode's diffusivity sums its couplings to the others by the heat flux, and we gave that sum's delta function a Gaussian's standard deviation of 0.39 meV, which is four spacings of the lower half of the modes. The modes have Bose–Einstein statistics, and the structure is frozen at every temperature. Anharmonicity, the long free paths of sound waves, any electrons' heat and a film's interfaces are left out.", "known_error": "It usually reads low, and it failed its check on changes. For about 35 chalcogenide glasses and films at room temperature, it gave a median of about 0.75 of the measured value, and 0.6 to 1.15 for eight in ten. Most bulk selenides read about 0.7, as did Ge₂Sb₂Te₅, the best-measured film, while one laboratory's films and two Te-rich glasses mostly read high. It followed the changes among bulk Ge–Ga–Se glasses, but among like tellurides it did worse than assuming none. Other temperatures are unchecked, and many such glasses soften or crystallise below 600 K.", "at_300_k_w_per_m_k": 0.185, "along_x_y_and_z_at_300_k_w_per_m_k": [0.184, 0.188, 0.185], "by_temperature_w_per_m_k": {"100 K": 0.166, "150 K": 0.177, "200 K": 0.182, "250 K": 0.184, "300 K": 0.185, "400 K": 0.187, "500 K": 0.187, "600 K": 0.188}}, "dielectric_response": {"method": "Perturbation theory in r²SCAN+rVV10 by our DFT code, on one shifted k-point, with the ions' part from the harmonic modes at Γ. One soft mode can dominate that part in a cell.", "known_error": "These weren't checked against measurements, and defect levels in a quenched cell's gap can inflate them. In 99 chalcogenide cells the electronic constant was a median 6% above that of a method in VASP, and the static one 9%. In this cell, the program warned that the k-points may be too few for this response.", "electronic_dielectric_constant": 18.1, "static_dielectric_constant": 39.8, "mean_born_charges_e": {"Ge": 1.54, "Sb": 2.31, "Se": -2.23, "Te": -2.04}}, "run_times": ["r²SCAN+rVV10 relaxation, perturbation theory with a field and Allen–Feldman sums in our DFT code (101 atoms): 1,031 s on 16 vCPUs (AMD EPYC)."]}